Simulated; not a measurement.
{"formula": "Ta2Mn3Os", "space_group": "R-3m", "property": "relaxed structure and formation energy", "method": {"name": "r²SCAN", "program": "our DFT code", "known_error": "On magnetic metals in our tests, it missed measured formation enthalpies by 0.08 eV per atom and volumes by 2% on average. Its competing phases and elements may have used any of our builds. Put on one zero, their energies agreed within 0.13 meV per atom in nine of ten, but about one magnetic run in fifty ended in another state."}, "notes": ["A learned potential took the relaxation's first steps, and DFT finished it. No distortion of lower symmetry was looked for, except any that an order of spins or orbitals brings, so the crystal may be unstable against one.", "The values with spin–orbit coupling rest on a further run, with no atom moved and the spins started along c. All the others leave it out. In our tests on six compounds, our DFT code and VASP differed by 0.01 eV per atom on average in the coupling's effect on the formation energy.", "The hull is built from a list of measured and predicted phases of these elements, in the same method. Most of those were relaxed by a learned potential and then loosely by DFT, which in a few left the potential's cell as it was.", "In our tests the cohesive energies of 22 transition metals missed by 0.4 eV per atom on average, and a compound carries its elements' errors in proportion.", "The states at the Fermi level are averaged over about 0.1 eV.", "The formation energy is relative to bcc Ta, antiferromagnetic δ-Mn (lower in r²SCAN than its usual form) and hcp Os.", "r²SCAN can give a metal moments that are too large, or that the real one lacks, and can choose the wrong order."], "caution": "Some of these results are doubtful; see the notes after them.", "structure": {"cell": {"a": 4.977, "c": 12.084}, "sites": [["Ta", "6c", 0, 0, 0.3757], ["Mn", "9d", 0.5, 0, 0.5], ["Os", "3a", 0, 0, 0]], "relaxed_in": "r²SCAN", "before_relaxation": {"source": "a calculated one from the Alexandria database", "space_group": "C2/m", "cell": {"a": 8.396, "b": 4.886, "c": 4.997, "beta": 124.57}, "sites": [["Ta", "4i", 0.3775, 0, 0.632], ["Mn", "2a", 0, 0, 0], ["Mn", "4e", 0.25, 0.25, 0], ["Os", "2c", 0, 0, 0.5]]}}, "values": {"formation_energy_eV_per_atom": -0.187, "energy_above_hull_meV_per_atom": 29, "cohesive_energy_eV_per_atom": 5.81, "band_gap_eV": 0.0, "states_at_fermi_level_per_eV_per_atom": 0.83, "unenhanced_sommerfeld_coefficient_mJ_per_K2_per_mol_of_atoms": 1.95, "density_g_per_cm3": 13.78, "volume_Å3_per_atom": 14.4, "magnetic_order": "antiferromagnetic", "kind_of_order_is_decided_in_this_method": true, "net_moment_μB_per_formula_unit": 0.0, "formation_energy_with_spin_orbit_eV_per_atom": -0.199, "band_gap_with_spin_orbit_eV": 0.0, "states_at_fermi_level_with_spin_orbit_per_eV_per_atom": 0.81, "dimensions_of_bonding": 3, "is_polar": false, "nearest_neighbours_Å": {"Mn–Os": 2.47, "Ta–Mn": 2.91}, "neighbours": {"Ta": "9 Mn at 2.91 Å, 3 Os at 2.92 Å and 4 Ta (1 at 3.00 and 3 at 3.05 Å)", "Mn": "2 Os at 2.47 Å, 4 Mn at 2.49 Å and 6 Ta at 2.91 Å [icosahedron]", "Os": "6 Mn at 2.47 Å and 6 Ta at 2.92 Å [icosahedron]"}, "lowest_mixture_of_other_formulas": [{"formula": "Mn", "share_of_atoms": 0.5}, {"formula": "Ta3Os", "space_group": "Pm-3n", "share_of_atoms": 0.333, "formation_energy_eV_per_atom": -0.374, "structure_is_by_analogy": true}, {"formula": "TaOs", "space_group": "C2/m", "share_of_atoms": 0.167, "formation_energy_eV_per_atom": -0.389, "structure_is_from": "our own calculations"}], "energy_above_that_mixture_meV_per_atom": 2}, "notes_on_the_results": {"notes": ["The crystal's relaxation began in space group C2/m with 6 atoms in the primitive cell, and ended within 0.03 Å of the higher symmetry of space group R-3m.", "The crystal lies 29 meV per atom above another structure of this formula, one built by analogy with a form of Ta₂Mn₃Ru, in space group P6_3/mmc. That structure has a formation energy of −0.216 eV per atom and 14.3 Å³ per atom, and is listed with 12 atoms in its primitive cell. On its own mesh of k-points, that structure's gap is zero in r²SCAN.", "The relaxed crystal is itself among the listed phases, one from Alexandria."]}, "run_times": {"relaxation_and_ground_state": ["The learned potential PET-OMat, first guess at the structure, which DFT may not use (6 atoms): 8 s on 4 vCPUs (AMD EPYC).", "Our DFT code, r²SCAN single point, 4 runs (6 atoms): from 6 s (7×7×7 k-mesh, light settings) to 11 s (5×5×5 k-mesh, spin-polarised) on 4 vCPUs (Intel Xeon), summing to 36 s.", "Our DFT code, r²SCAN single point, 13 runs (spin-polarised): from 6 s (12 atoms, 192 k-points, light settings) to 37 s (12 atoms, 500 k-points) on 16 vCPUs, summing to 3.9 min.", "Our DFT code, r²SCAN relaxation, 6 runs (spin-polarised): from 14 s (6 atoms, 432 k-points, 8 steps) to 68 s (12 atoms, 216 k-points, 8 steps) on 16 vCPUs, summing to 3.7 min.", "Our DFT code, r²SCAN relaxation (6 atoms, 432 k-points, 7 steps): 17 s on 4 vCPUs (AMD EPYC 9R45).", "Our DFT code, r²SCAN single point, 3 runs (6 atoms, spin-polarised, light settings): from 28 s (384 k-points) to 60 s (7×7×7 k-mesh) on 4 vCPUs (Intel Xeon), summing to 2.4 min.", "Our DFT code, r²SCAN single point with band energies (12 atoms, 500 k-points, bands at 150 k-points, spin-polarised): 13 s on 16 vCPUs (AMD EPYC).", "Our DFT code, r²SCAN single point with density of states (12 atoms, 108 k-points, 864-point k-mesh for the density of states, spin-polarised): 12 s on 16 vCPUs (Intel Xeon).", "Our DFT code, r²SCAN+SOC single point with density of states (12 atoms, 108 k-points, 864-point k-mesh for the density of states): 48 s on 16 vCPUs (Intel Xeon).", "Together these used 2.6 vCPU-hours."]}}